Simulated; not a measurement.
{"formula": "CrNi2", "space_group": "Cmcm", "property": "plasma frequency and Fermi velocity", "method": {"name": "r²SCAN", "program": "The DFT code and BoltzTraP2 26.3.1", "known_error": "In our tests on 28 metals, its plasma frequencies missed the measured ones by 13% in the median and were mostly too high, most of all in the magnets Fe and FeSn, at 1.7 and 2.6 times the measured."}, "notes": ["BoltzTraP2 interpolated the bands from 8823 irreducible k-points. The sums over the Fermi surface are at 300 K, without spin–orbit coupling, averaged over magnetic domains. The plasma frequency is Drude's, unscreened. All electrons are taken to have one mean free path λ, which isn't calculated. Correlations that make electrons heavier are left out.", "These are the figures of the magnetic order that is given, and can change much with that order.", "The remaining notes are on the crystal's structure and ground state.", "r²SCAN puts the magnetic metals Cr, Fe and Co too low in energy beside many of their compounds, so one that has been made can seem unstable, most of all where that element is among its competing phases.", "r²SCAN can give a metal moments that are too large, or that the real one lacks, and can choose the wrong order."], "caution": "The crystal's structure or ground state is in some doubt; see the notes after the results.", "values": {"plasma_frequency_eV": 3.05, "rms_fermi_velocity_1e5_m_per_s": 1.83, "resistivity_times_mean_free_path_1e-16_ohm_m2": 10.8, "lowest_plasma_frequency_eV": 2.85, "highest_plasma_frequency_eV": 3.35, "resistivity_times_mean_free_path_along_best_axis_1e-16_ohm_m2": 8.58, "resistivity_times_mean_free_path_along_worst_axis_1e-16_ohm_m2": 14.3}, "structure": {"cell": {"a": 2.491, "b": 13.167, "c": 4.059}, "sites": [["Cr", "4c", 0, 0.1138, 0.25], ["Ni", "4c", 0, 0.4477, 0.25], ["Ni", "4c", 0, 0.78, 0.25]], "relaxed_in": "r²SCAN", "starting_structure": "a calculated one from the Alexandria database"}, "ground_state": {"method": "r²SCAN", "program": "dft", "energy_above_hull_meV_per_atom": 38, "magnetic_order": "antiferromagnetic"}, "notes_on_the_results": {"notes": ["The plasma frequency is 3.35 eV along c, 2.91 along b and 2.85 along a, with a root mean square of 3.05. On their own k-mesh, these sums have 1.18 states per eV and atom at the Fermi level.", "The resistivity times λ is 8.58 × 10⁻¹⁶ Ω m² along c, 10.8 along b and 14.3 along a, with a harmonic mean of 10.8.", "The remaining notes are on the crystal's structure and ground state.", "Another structure of this formula, one from the Materials Project in space group Immm, lies 26 meV per atom below the crystal.", "In its magnetic order, a distortion shifts atoms by up to 0.01 Å, which is averaged out in the structure that is given."]}, "run_times": {"this_property": ["r²SCAN single point with band energies, 41 runs (12 atoms, 800 k-points, spin-polarised): from 24 s (bands at 384 k-points) to 55 s (bands at 383 k-points) on 16 vCPUs, summing to 27 min.", "BoltzTraP2, band interpolation and Boltzmann transport, 4 runs (12 atoms, 20 bands): from 6 s (161 irreducible k-points) to 62 s (3,144 irreducible k-points) on 4 vCPUs (AMD EPYC), summing to 88 s.", "BoltzTraP2, band interpolation and Boltzmann transport (12 atoms, 20 bands, 8,823 irreducible k-points): 4.6 min on 32 vCPUs (AMD EPYC).", "Together these used 9.7 vCPU-hours."]}}